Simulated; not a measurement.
{"fragment": "Co(CH2CHCH)(CO)3", "formula": "CoC6H4O3", "covered_by": "Si*, 22 in the cell, or 14.1 a nm²", "face": "CoSi(100)", "about": "Part of a network of reactions for the thermal atomic layer deposition of CoSi on itself. The slab was cut from the crystal at rev-vdW-DF2's lattice (a = 4.419 Å), and is 7.5 Å thick, with its lowest 50% of atoms held and Co and Si outermost. In rev-vdW-DF2 it had the lowest surface energy, by only 1 to 3%, of 29 endings of 6 low-index faces that aren't polar, each in its smallest cell, at chemical potentials midway between those of the film's equilibria with its two neighbouring solids. In rev-vdW-DF2's tests of this slab with Cl, CO and an adatom, a finer k-mesh than the energies' moved an energy of adsorption by up to 0.008 eV (0.5%), a wider cell (where the site was the same) by 0.005 eV (0.3%), and more held layers by 0.01 eV (0.7%), where the percentages are of those energies' mean size. The clean slab has no moment in rev-vdW-DF2, but r²SCAN+rVV10 has a magnetic state that is 20 meV an atom lower, which isn't used.", "method": "Plane-wave PAW DFT in our DFT code. rev-vdW-DF2 made the structures and vibrations, from starts that learned potentials proposed, and r²SCAN+rVV10, optB88-vdW and RPBE are single points on those structures. optB88-vdW is close kin to rev-vdW-DF2, so their agreement shows little. RPBE has no dispersion, so it binds large fragments too weakly, to the slab and to each other. A star marks what is adsorbed. Energies are electronic, with no zero-point energy unless they say so. PET-MAD ran with D3 dispersion. The slab is Co64Si64, with its lowest 64 atoms held, in a cell of 1.56 nm² by 27.5 Å, with a dipole correction. Its k-mesh is 2×2 shifted for structures and 2×2 shifted for energies, which are extrapolated from a Gaussian smearing of 0.2 eV. Each energy had a search for lower electronic states. rev-vdW-DF2's also tested for a magnet, and the other methods have spin only where it found one. In a bond or a structure the slab's atoms are marked (s) and the layer's (l), and z is from the slab's highest atom under the layer alone. Atoms count as bonded within 1.22 times the sum of their covalent radii plus 0.1 Å, and hollows of different stacking aren't told apart. Wavenumbers are with the slab held still, so by the reduced mass the stretch of a bond to one of its atoms is too low, by up to about half where that atom is much the lighter. The layer is held still too, so the stretch of a heavy atom's bond to one of its light atoms can be several times too low. The layer serves as the surface. Its atoms stay near their places in the lowest arrangement found in which all touch the slab, and none of the slab's moves by over about 1.8 Å. Each energy is taken against that layer alone. Whatever the equation names is added to the whole layer. Whether such a layer would form, or last at a process's temperature, isn't tested here.", "the_layer_alone_in_rev-vdW-DF2": {"copies_by_their_bonds": {"Si to 1 Co and 1 Si": 10, "Si to 2 Co and 2 Si": 4, "Si to 2 Co and 3 Si": 2, "Si to 1 Co": 2, "Si to 2 Co and 1 Si": 2, "Si to 1 Si": 2}, "contacts_of_bonding_length_between_copies": {"Si–Si": 30}}, "known_errors": ["Against 9 binding energies of H, O and small molecules on Ru, Rh and Ir, derived from measurements, the mean absolute error was 0.33 eV (29% of the mean size) in rev-vdW-DF2, 0.49 (43%) in r²SCAN+rVV10, 0.33 (29%) in optB88-vdW and 0.29 (25%) in RPBE. In rev-vdW-DF2, all of them were too strong. RPBE's error is mostly that of NH₃ and two alkanes, which it binds too weakly or not at all. In rev-vdW-DF2, 7 differences between them of over 0.2 eV (0.61 on average) were 25% off, and 100% had the right sign. So rev-vdW-DF2 missed our pass mark (0.2 eV and 25%, with differences under 50% off and 85% right in sign). Trends between faces are barely tested. No measured case had a halogen, a precursor or a large ligand, or was on Mo or a compound.", "In all 26 whole reactions that were checked against tabulated enthalpies (of metal halides, carbonyls and RuO₄), all four methods put the way from the gaseous precursor to the film too far uphill, by a mean 1.6 to 1.9 eV a molecule (47% to 57% of the mean size). Their spread doesn't show this error, and how it's shared among the steps is unknown.", "That check is of clean faces. Among spectators only two values were checked, water's binding among O on Ru and CO's barrier to burning among O on Rh (with 0.44 of a layer, against the measured 0.5), and the mean absolute error was 0.18 eV (20% of the mean size) in rev-vdW-DF2, 0.33 (37%) in r²SCAN+rVV10, 0.18 (21%) in optB88-vdW and 0.27 (30%) in RPBE. These are too few for a pass.", "A lower arrangement may exist. A fragment that is no step's reactant has seldom had such a start.", "Of 161 random states and tops on covered faces, a search twice as long from another seed found one lower by over 0.1 eV for 29 (18%), by 1.12 eV at most, and only a higher one for 25. It found one for 1 of the 2 that had none.", "In 14 random cases with no spin in the narrower cells, VASP's r²SCAN+rVV10 gave the saddles' heights over their two ends within 0.008 eV of this program's on average (1.0% of their mean size), and 0.04 eV at worst."], "search": "The learned potential PET-MAD relaxed 112 starts, and then 96 changes to the lowest. Another learned potential relaxed the lowest again, with more starts. DFT relaxed 4 of the proposed structures.", "reaction": "Co(solid) + 6 CH4(g) + 3 H2O(g) → Co(CH2CHCH)(CO)3* + 13 H2(g)", "its_energy_eV": {"covered": {"rev-vdW-DF2": 7.89, "r²SCAN+rVV10": 9.24, "optB88-vdW": 7.46, "RPBE": 10.53, "range": "3.07 eV, 35% of their mean size (1.78 eV without RPBE)", "signs": "agree"}, "clean": {"rev-vdW-DF2": 6.97, "r²SCAN+rVV10": 8.05, "optB88-vdW": 6.77, "RPBE": 9.38}}, "rise_from_the_clean_face_eV": {"rev-vdW-DF2": 0.92, "r²SCAN+rVV10": 1.19, "optB88-vdW": 0.69, "RPBE": 1.15, "range": "0.50 eV, 51% of their mean size (0.50 eV without RPBE)", "signs": "agree"}, "in_rev-vdW-DF2": {"bonded": "Co to 3 Si; C to 1 Si (×2); C to 2 Si; O to 1 Si", "bonded_on_the_clean_face": "Co to 2 Co and 3 Si; C to 1 Si; C to 1 Co (×3); C to 1 Co and 1 Si; O to 1 Co", "bonds_to_the_slab_Å": {"Co1–Si(l)": [2.29, 2.4, 2.76], "C2–Si(l)": [1.9], "C6–Si(l)": [1.97], "C9–Si(l)": [1.88], "C9–Si(s)": [1.94], "O10–Si(l)": [1.67]}, "own_bonds_Å": {"Co1–C2": 2.3, "C2–C4": 1.37, "C4–C6": 1.49, "Co1–C9": 2.09, "C9–O10": 1.43, "Co1–C11": 1.77, "C11–O12": 1.16, "Co1–C13": 1.79, "C13–O14": 1.15}, "bader_charge_e": -3.62, "bader_charges_e": {"Co1": 0.29, "C2": -0.73, "C4": -0.04, "C6": -0.58, "C9": -0.97, "O10": -1.34, "C11": 0.9, "O12": -1.13, "C13": 0.98, "O14": -1.12}, "work_function_eV": {"the_layer_alone": 4.49, "with_it": 4.42}, "structure_Å": "Co1 0.00 0.00 3.29; C2 -2.18 0.50 3.82; H3 -2.58 -0.32 4.44; C4 -1.56 1.53 4.48; H5 -1.46 1.47 5.58; C6 -1.09 2.76 3.79; H7 -1.90 3.51 3.72; H8 -0.26 3.24 4.33; C9 -1.03 -1.06 1.82; O10 -1.19 -2.41 2.25; C11 1.18 0.92 4.24; O12 1.99 1.44 4.87; C13 0.09 -1.46 4.34; O14 0.15 -2.33 5.09; Si(l) 1.48 -0.60 1.65; Si(l) -0.34 2.06 2.11; Si(l) -2.41 0.21 1.96; Si(s) -0.58 -0.90 -0.07; Si(l) -2.16 -3.32 1.24"}, "doubts": ["Some of these results are doubtful; see the notes after them."], "notes_on_the_results": {"doubts": ["Co(CH2CHCH)(CO)3* moves an atom of the slab or the layer by 1.25 Å, so it doesn't simply lie on the face as that was cut.", "In rev-vdW-DF2 2 of 4 starts of Co(CH2CHCH)(CO)3* didn't stay as they were. The lowest of those became Co(CO)3* + CH2CHCH*, 0.37 eV below the given state, which may be short-lived."]}, "run_times": ["a search for a fragment's layers with the learned potential PET-MAD (160 atoms): 7,965 s on 16 vCPUs (AMD EPYC).", "anneals by molecular dynamics, and relaxations with a learned potential, and not DFT (150 atoms): 121 s on one shared H100.", "relaxations with a learned potential, and not DFT, 2 runs (150 to 164 atoms): 2 to 50 s each on one shared H100.", "rev-vdW-DF2 relaxation of a slab in our DFT code, 9 runs (150 to 164 atoms): 144 to 2,784 s each on 16 vCPUs (AMD EPYC, Intel Xeon).", "rev-vdW-DF2 single point on a slab in our DFT code, with a search for lower electronic states, 5 runs (150 to 164 atoms): 63 to 1,151 s each on 16 vCPUs (AMD EPYC).", "a search for a fragment's poses with the learned potential PET-MAD (164 atoms): 2,147 s on 16 vCPUs (AMD EPYC).", "r²SCAN+rVV10 single point on a slab in our DFT code, with a search for lower electronic states, 2 runs (150 to 164 atoms): 338 to 587 s each on 16 vCPUs (AMD EPYC, Intel Xeon).", "optB88-vdW single point on a slab in our DFT code, with a search for lower electronic states, 2 runs (150 to 164 atoms): 79 to 456 s each on 16 vCPUs (AMD EPYC, Intel Xeon).", "RPBE single point on a slab in our DFT code, with a search for lower electronic states, 2 runs (150 to 164 atoms): 61 to 70 s each on 16 vCPUs (AMD EPYC).", "rev-vdW-DF2 force constants of an adsorbate by finite differences in our DFT code, 3 runs (164 atoms): 917 to 3,615 s each on 16 vCPUs (AMD EPYC, Intel Xeon)."]}